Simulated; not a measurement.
{"formula": "NaLiCr2N4", "space_group": "I-4", "property": "band gap", "method": {"name": "HSE06, without phonons or spin–orbit coupling", "program": "dft", "known_error": "In our tests on 44 magnetic insulators of 3d metals, HSE06 missed the measured gap, mostly an edge of absorption, by 0.7 eV on average, and was usually too wide."}, "notes": ["The least direct gap is taken within one spin.", "HSE06's band edges were sought on its k-mesh, at points where the ground state's bands lie at or near their edges, and where its own levels pointed to a narrower gap. So a place that symmetry doesn't fix is usually taken from those bands, and is only rough.", "HSE06 can open a false gap in a magnetic chalcogenide, pnictide or intermetallic compound of V, Cr, Fe, Co or Ni that is really a metal, or make a real gap far too wide: in one of our tests three times the measured one.", "Coordinates of k are in the reciprocal axes of the conventional cell.", "The remaining notes are on the crystal's structure and ground state.", "r²SCAN can give a metal moments that are too large, or that the real one lacks, and can choose the wrong order."], "caution": "The crystal's structure or ground state is in some doubt; see the notes after the results.", "values": {"band_gap_eV": 0.07, "gap_type": "indirect", "valence_top_at": "near k = (0, 0, 0.67)", "conduction_bottom_at": "near k = (0.06, 0.27, 0)", "least_direct_gap_eV": 0.31, "least_direct_gap_at": "Γ"}, "structure": {"cell": {"a": 4.857, "c": 8.211}, "sites": [["Na", "2a", 0, 0, 0], ["Li", "2c", 0, 0.5, 0.25], ["Cr", "2b", 0, 0, 0.5], ["Cr", "2d", 0, 0.5, 0.75], ["N", "8g", 0.16, 0.2405, 0.6316]], "relaxed_in": "r²SCAN", "starting_structure": "a calculated one from the Open Quantum Materials Database"}, "ground_state": {"method": "r²SCAN", "program": "dft", "energy_above_hull_meV_per_atom": 127, "band_gap_eV": 0.0, "magnetic_order": "ferromagnetic"}, "notes_on_the_results": {"notes": ["Both edges belong to the majority spin.", "The remaining notes are on the crystal's structure and ground state.", "The Cr ions lie on a symmetry axis and, by a rough count from the net moment, may have their d level partly filled, and no run started from a Jahn–Teller distortion that alternates from ion to ion. So r²SCAN could have missed a gap that needs such a distortion, or an order of the orbitals or charges.", "Without a U, r²SCAN may turn an insulating nitride with moments into a metal: in our tests HSE06 opened a gap of over 0.3 eV in 12 of 40 such metals."]}, "run_times": {"this_property": ["HSE06 single point with band energies, 4 runs (8 atoms, 6×6×6 k-mesh, spin-polarised): from 44 s (bands at 8 k-points) to 65 s (bands at 3 k-points) on 16 vCPUs (Intel Xeon), summing to 3.5 min.", "PBEsol+U single point, 4 runs (8 atoms, 3×3×3 k-mesh, spin-polarised): 8 to 11 s each on 4 vCPUs (Intel Xeon), summing to 38 s.", "PBEsol+U search for the lowest filling of the orbitals (8 atoms, 3×3×3 k-mesh, spin-polarised, light settings): 12 s on 4 vCPUs (Intel Xeon).", "Together these used 59 vCPU-minutes."]}}